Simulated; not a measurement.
{"formula": "Zn2Ge2As3P", "space_group": "C2", "property": "point defect", "of": {"defect": "C on P's site"}, "method": {"name": "r²SCAN supercell at one k-point, searched from several starting structures in PBEsol, corrected for its size, and set against HSE06's band edges", "program": "VASP 6.6.1, with our DFT code for the band edges and the permittivity, and pydefect 0.10.1 for the correction", "known_error": "Twenty-four acceptors' levels were 0.26 eV from measured ones on average, and mostly too deep; formation energies were 0.5 eV off for Schottky and Frenkel pairs, nearly all in halides, and a like calculation of neutral oxygen vacancies was 0.8 eV off."}, "notes": ["Charges from +1 to −1 were calculated, in a supercell of 48 atoms whose images lie 10.5 Å apart. There, at one mean-value k-point, away from Γ, VASP relaxed eight defect structures with PBEsol, and then, with r²SCAN, the best at each charge that the defect held. A relaxation stops, often at its first step in the second functional, once it is predicted to gain under 4 meV more in the first or 8 meV in the second, and that gain is counted. One that runs out of steps may have up to 50 meV left. The size correction (after Kumagai and Oba) uses a static permittivity of 14.0 to 14.5 by axis.", "Only the nearest neighbours are listed, so longer bonds may be left out."], "caution": "Some of these results are doubtful; see the notes after them.", "values": {"host_band_gap_eV": 1.35, "stable_charges": [0, -1], "transition_levels": [{"charges": "0/-1", "above_valence_band_eV": 0.02, "below_conduction_band_eV": 1.33, "kind": "shallow acceptor"}], "formation_energy_with_fermi_level_at_valence_band_top_eV": {"0": 2.41, "-1": 2.42}, "formation_energy_with_fermi_level_in_mid_gap_eV": 1.75, "growth_for_these_energies": {"favours_the_defect": "most", "chemical_potentials_from_elements_at_0_K_eV": {"C": 0.0, "P": -0.52}, "in_equilibrium_with": ["elemental C", "elemental Ge", "solid ZnGeAs₂ from the Materials Project", "solid Zn₃P₂ from the Materials Project"]}}, "structure": {"cell": {"a": 12.393, "b": 5.625, "c": 5.605, "beta": 116.63}, "sites": [["Zn", "4c", 0.1208, 0, 0.8612], ["Ge", "4c", 0.1236, 0.4862, 0.3786], ["As", "2a", 0, 0.7392, 0], ["As", "4c", 0.2499, 0.2404, 0.2488], ["P", "2b", 0, 0.2484, 0.5]], "relaxed_in": "r²SCAN", "starting_structure": "a calculated one from the Open Quantum Materials Database"}, "ground_state": {"method": "r²SCAN", "program": "our DFT code", "energy_above_hull_meV_per_atom": 3, "magnetic_order": "none"}, "notes_on_the_results": {"notes": ["Aligned by the mean electrostatic potential, HSE06's valence-band top lies 0.21 eV below r²SCAN's, and its conduction-band bottom 0.23 eV above r²SCAN's, whose gap is 0.92 eV with the supercell's settings. Unless it is said below, a deep level stays put while those edges move, so its depth changes by that edge's shift.", "The level (0/−1) is shallow: no deeper state of its hole was found by a search that began in PBEsol, and a hydrogen-like model with a calculated band mass of 0.24 free-electron masses binds it by roughly 0.016 eV.", "At a charge of −1, it has 2 Ge at 1.98 Å and 2 Zn at 2.05 Å, where P had 2 Ge at 2.35 Å and 2 Zn at 2.36 Å.", "These energies put the crystal 3 meV per atom above its competing phases of other formulas, which is within the functional's error, so it is taken as level with them, which narrows the chemical potentials' range or fixes them.", "With the Fermi level at the valence-band top, the formation energy is 7.32 eV at a charge of +1. By these runs that charge is never stable, and in a larger cell the defect may not keep it.", "The remaining notes are on the crystal's structure and ground state.", "At its size, the gap in r²SCAN is typically 20 to 40% too narrow, by our tests, and can be under half the real one."]}, "run_times": {"this_property": ["Our DFT code, r²SCAN single point (8 atoms, 48 k-points): 7 s on 4 vCPUs (AMD EPYC).", "Our DFT code, HSE06 single point with band energies (8 atoms, 5×5×5 k-mesh, bands at 3 k-points): 2.2 min on 16 vCPUs (AMD EPYC).", "Our DFT code, r²SCAN single point with band energies (8 atoms, 5×5×5 k-mesh, bands at 4 k-points): 10 s on 4 vCPUs (AMD EPYC).", "Our DFT code, r²SCAN DFPT Γ-point phonons, permittivity and Born charges with their ground state (8 atoms, 128 k-points, 432-point k-mesh for the density and further k-points of its own for the field's response): 2.5 min on 16 vCPUs (AMD EPYC).", "pydefect, finite-size charge corrections, 7 runs: 2 to 4 s each on 4 vCPUs (AMD EPYC), summing to 19 s.", "Its runs, timed or not, include those on the perfect crystal, and any on an element, but not those behind its hull of competing phases."]}}